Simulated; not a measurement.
{"defect": "N in place of Si", "passivant": "H", "place": "0.8 Å into the amorphous SiO₂ from interface 1, Si(001) under SiO₂", "stack": "SiO₂ on Si(001) (model 3)", "series": ["H beside N on the Si site of Si in a stack of SiO₂ on Si(001) (model 3), by its depth at interface 1, Si(001) under SiO₂"], "model": "The clean cell has 208 atoms and is 10.9 × 10.9 Å in the plane. It repeats 18 Å of Si and 12 Å of amorphous SiO₂, with no vacuum. In the plane the Si has r²SCAN's lattice constant (a = 5.444 Å). The film is one small, fully bonded network of about 2.2 g/cm³, which stands in for the glass. The channel's atoms with one, two and three bonds to O number 2, 5 and 2 at interface 1, and 2, 5 and 0 at interface 2. The cell is one of 48 networks that were annealed by switching bonds under a model of springs, with six H atoms on chosen sorts of site. The learned potential PET-MAD relaxed the lowest, and r²SCAN chose among eight for a low energy, a clean gap, a small field in the channel and a usual density. The cell was aged until 47 anneals and pushes with PET-MAD proposed nothing that r²SCAN put 0.01 eV lower. r²SCAN then relaxed its atoms and its period. A real interface has many local structures, and this is only one. The disorder of so small a cell leaves a built-in field of about 0.5 V/nm in the film, in HSE06, which shifts its levels with depth.", "method": "Plane-wave PAW DFT in our DFT code, with waves that fade out about a cutoff of 510 eV and end at 561, the one k-point (¼, ¼, ¼) and 0.01 eV of Gaussian smearing. The meta-GGA r²SCAN and the screened hybrid HSE06 each relaxed all the atoms, at a fixed lattice. The learned potential PET-MAD, which knows no charge, relaxed 100 starts of the bare defect and 84 with the passivant, and proposed their forms. Rough neutral single points, and then the relaxed states' orbitals, suggested which charges could be stable with the Fermi level between about -1.6 and 2.7 eV on HSE06's scale below. No charge past ±4 was tried, nor past ±2 in a cell that differs from the clean one only by an O atom or an added H. r²SCAN relaxed the likeliest forms, and any that were built by rule, with the charge +1, 0 or −1 when bare and +2, +1, 0, −1 or −2 with the passivant. In each charge that the bare defect or the passivated one held, it also relaxed any new form among the lowest two that another learned potential found from those forms and 32 or more distortions. For the bare and the passivated defect that search had two rounds, whose starts and forms are counted together, repeats included. The second had more and other distortions, and handed up to twice as many forms to r²SCAN. HSE06 relaxed the lowest of them, and further starts. Each charge's lowest state was then solved again with a free spin and a search for lower electronic states. A charge counts only if it stays at the defect, and its periodic images are removed by this study's own solution of Komsa and Pasquarello's model for layered dielectrics. The single points are only of the charges that HSE06 holds. So small a cell can't show a shallow level. A layer's band edges are calculated apart, in the same functional on a k-mesh, and lined up by the potential at its inner atoms. They are the bulk material's, and lack a thin layer's confinement, though a monolayer's are those of the lone sheet. A crystal's have r²SCAN's shift from spin–orbit coupling, which nothing else has, and a glass's lie in the tails of its bands. No energy has vibrations or temperature.", "known_errors": "Against 10 measured activation energies of H₂'s reaction with dangling bonds and of the H's loss, with zero-point terms, HSE06 was 0.35 eV off on average (16% of their size). That missed our marks, but beat predicting no change between like cases. The others' mean misses were: HISS 0.36 eV (17%), r²SCAN 0.39 eV (18%). At the Si and Ge of a channel, its barriers counted from H₂ in the gas were on average 0.33 eV too low (21%), and its energies to free an H atom 0.48 eV too high (18%). Some of the measured barriers count from H₂ dissolved in the oxide, which could move that first error by 0.1 eV (6%) either way. Those are all in Si, SiGe, SiC or SiO₂, and no other material's, passivant's or step's energy was checked. r²SCAN's anharmonic X–H stretches were on average 2.6% from 12 measured ones, some of them on free surfaces. That failed our check, as it did no better between like cases than predicting no change. Against 10 measured levels of dangling bonds at Si and SiC under SiO₂, HSE06 was 0.58 eV off on average (28% of the gap). That failed our check, as it did no better between like cases than predicting no change. On Si its +1/0 levels were on average 0.31 eV too low (28%), and its 0/−1 levels 0.13 eV too high (12%). On SiC those of a C adatom over a second-layer C, which may not be the measured centre, were 2.01 eV too high (62%). Against 46 measured levels of main-group defects in bulk crystals, placed in the middle of such stacks' channels, HSE06 gave a value for 43, and was 0.13 eV off on average (7% of the gap). That missed our marks, but beat predicting no change between like cases. Against 24 measured levels of transition metals placed likewise, HSE06 was 0.18 eV off on average (13% of the gap). That passed our check. Against 9 measured levels in insulators, which are less surely assigned, HSE06 gave a value for 7, and was 0.54 eV off on average (8% of the insulator's calculated gap), mostly too low. That missed our marks, but beat predicting no change between like cases. Against 36 measured valence offsets at insulators, HSE06 was 0.73 eV off on average (36% of their size), mostly too low. That missed our marks, but beat predicting no change between like cases. HSE06's isotropic hyperfine couplings were a median of 22% from 9 measured ones. That missed our marks, but beat predicting no change between like cases. This stack's HSE06 barrier for holes from Si into amorphous SiO₂, as a mean over its interfaces, is 0.69 eV (15%) under the median of 4 laboratories' measurements. This stack's HSE06 barrier for electrons from the valence edge of Si into amorphous SiO₂, as a mean over its interfaces, is 0.55 eV (13%) under the median of 2 laboratories' measurements. A 4×4 k-mesh moved r²SCAN's formation energies of seven defects by up to 0.03 eV (about 1%) in a stack on Si that is 12 Å wide, and a Si vacancy's by 0.18 eV (about 5%) in one of 11 Å. The search for forms had one round unless the method says two, and it can miss a lower one, above all in a glass. After one round, a harder search put some charge over 0.1 eV lower in r²SCAN in 18 of 70 random defects, by 0.55 eV on average (19% of those formation energies) and up to 1.3. After two, a third round did so in 8 of 50 others, by 0.47 eV on average (23% of those formation energies) and up to 1.0. A state with fewer than two unpaired electrons had our DFT code's light search for lower electronic states, and its standard one lowered none of 180 such states. In 139 defects, VASP's r²SCAN levels on the same structures differed by 0.02 eV on average (0.8% of the first layer's HSE06 gap). In 73 cases drawn at random, a wider search from another seed found a passivated form over 0.1 eV lower in r²SCAN for 21, by up to 3.44 eV (74% of its binding energy). In 69 cases, VASP's r²SCAN binding energy on the same structures differed by 0.03 eV on average (0.5%).", "notes": ["In HSE06's charge +2, +1 and −2 the passivant isn't bonded to N209, as it is in the rest. A level between the two sorts moves the passivant, which may have a barrier.", "The lone interstitial: In HSE06's charge +1 it brings the new bonds Si55–H209 and Si64–H209. In HSE06's charge −1 it brings the new bond Si64–H209.", "Bare: In HSE06 these atoms have left their sites in the clean stack, by up to 1.6 Å: in charge +1, 0 and −1, N209 and Si104. The energies and levels of such a charge include that rearrangement.", "Bare: In HSE06's charge +1, 0 and −1 the defect's rebonding has left Si89 short of a bond, about 6 Å away and 2.5 Å into the Si from interface 1, Si(001) under SiO₂. In charge 0 an unpaired electron is centred there. A carrier on such an atom counts as staying at the defect, but the place given and the model of the images don't follow it there. ", "Bare: The defect may have further levels in its own layer's wider gap, since a charge whose orbital lies in the bands of Si can't be kept on it here.", "With the passivant: In HSE06's charge −2 the defect's rebonding has left Si87 short of a bond, about 5 Å away and 3.5 Å into the Si from interface 1, Si(001) under SiO₂. A carrier on such an atom counts as staying at the defect, but the place given and the model of the images don't follow it there. ", "With the passivant: The defect may have further levels in its own layer's wider gap, since a charge whose orbital lies in the bands of Si can't be kept on it here.", "With the passivant: In charge +2 it lies 0.7 Å into the Si from interface 1, Si(001) under SiO₂.", "With the passivant: In charge +1 it lies 0.6 Å into the Si from interface 1, Si(001) under SiO₂.", "With the passivant: In charge −2 it lies 0.2 Å into the Si from interface 1, Si(001) under SiO₂.", "With the passivant: At a level outside the gap of Si, one of the two charges would in time give its carrier to those bands. It stays at the defect here, since this thin cell's gap is wider or its own atoms hold it."], "conventions": "Edges, levels and orbitals count from each functional's own valence edge of Si, where that layer comes nearest to the bare defect, though a lone interstitial inside that layer counts from the edge at its own place. A built-in field makes that edge vary with depth, which moves any energy that changes the charge. A binding energy is what it takes to remove the passivant, and a reaction energy is negative where passivation gives energy off. An energy at an edge or at mid-gap has the Fermi level there in Si, and each defect in its lowest held charge. Atoms keep their numbers in the clean stack, added ones follow those, and z runs across the layers. Each near atom is at its periodic image nearest the defect, so a bond may cross the cell's edge. An IAO charge is an atom's charge in our DFT code's intrinsic atomic orbitals.", "band_edges_eV": {"HSE06": {"Si": {"valence": 0.0, "conduction": 1.13}, "amorphous SiO₂": {"valence": -3.48, "conduction": 4.0}}, "HISS": {"Si": {"valence": 0.0, "conduction": 1.41}, "amorphous SiO₂": {"valence": -3.97, "conduction": 4.57}}, "TASK": {"Si": {"valence": 0.0, "conduction": 1.0}, "amorphous SiO₂": {"valence": -3.29, "conduction": 5.21}}, "r²SCAN": {"Si": {"valence": 0.0, "conduction": 0.76}, "amorphous SiO₂": {"valence": -2.9, "conduction": 3.47}}, "G₀W₀ from HSE06, in the bulk crystal, on HSE06's scale, with no like correction to the defect's levels": {"known_error": "G₀W₀'s edges aren't shown to be better than the hybrids'. It has no vertex terms or vibrations, its gap of Si is 1.41 eV, or 26% over the 1.12 measured at room temperature, and a start from r²SCAN made seven crystals' gaps 6 to 15% narrower.", "Si": {"valence": -0.55, "conduction": 0.86}}}, "binding_energy_eV": {"against a free H atom": {"with both in charge +1": {"HSE06": 1.09, "HISS": 1.07, "r²SCAN": 1.28}, "with both in charge 0": {"HSE06": 3.18, "HISS": 3.19, "r²SCAN": 3.15}, "with both in charge −1": {"HSE06": 2.73, "HISS": 2.81, "r²SCAN": 2.8}, "at the valence edge": {"HSE06": 2.78, "HISS": 2.68, "r²SCAN": 3.02}, "at mid-gap": {"HSE06": 3.18, "HISS": 3.19, "r²SCAN": 3.15}, "at the conduction edge": {"HSE06": 2.95, "HISS": 3.03, "r²SCAN": 3.03}}, "against interstitial H, as found at one place 8.3 Å into the Si": {"at the valence edge, where HSE06 gives that the charge +1": {"HSE06": 1.4, "r²SCAN": 1.76}, "at mid-gap, where HSE06 gives that the charge +1": {"HSE06": 2.36, "r²SCAN": 2.26}, "at the conduction edge, where HSE06 gives that the charge −1": {"HSE06": 1.96, "r²SCAN": 2.09}}}, "reaction_energy_at_mid-gap_eV": {"exchanging atoms with H₂ molecules": {"HSE06": -0.91, "HISS": -0.93}}, "effect on the gap of Si": {"bare, it has a deep level in the gap; with the passivant, it is neutral across the gap": ["HSE06", "HISS", "TASK", "r²SCAN"]}, "lowest_held_charges_as_the_Fermi_level_rises_through_that_gap": {"bare": {"HSE06": ["+1", "0", "−1"], "HISS": ["+1", "0", "−1"], "TASK": ["+1", "0", "−1"], "r²SCAN": ["+1", "0", "−1"]}, "passivated": {"HSE06": ["0"], "HISS": ["0"], "TASK": ["0"], "r²SCAN": ["0"]}}, "charge_transition_levels_eV": {"bare": {"+1/0": {"HSE06": 0.39, "HISS": 0.51, "TASK": 0.14, "r²SCAN": 0.12}, "0/−1": {"HSE06": 0.9, "HISS": 1.25, "r²SCAN": 0.64}}, "passivated": {"+2/+1, which are never the lowest together in HSE06": {"HSE06": 0.08, "r²SCAN": 0.03}, "+2/0": {"r²SCAN": -0.86}, "+1/0, which are never the lowest together in HSE06": {"HSE06": -1.69, "HISS": -1.61, "TASK": -1.79, "r²SCAN": -1.74}, "0/−1": {"HSE06": 1.35, "HISS": 1.63, "TASK": 1.13, "r²SCAN": 0.99}, "−1/−2": {"HSE06": 2.24, "HISS": 2.68, "TASK": 2.17, "r²SCAN": 1.98}}}, "agreement_of_the_functionals": {"spread_of_the_binding_energy_at_mid-gap": "0.04 eV, or 1% of HSE06's binding energy", "all_give_the_reaction_with_the_elements_one_sign": true}, "bare_at_mid-gap_in_HSE06": [{"charge": "0", "net_spin_moment_mu_B": 1, "atoms": [{"atom": "N209", "bonds_angstrom": {"Si105": 1.735, "Si125": 1.772, "Si104": 1.781}, "bond_angles_degrees": [111.0, 122.1, 126.9], "iao_charge": -1.13}, {"atom": "Si89", "bonds_angstrom": {"O107": 1.625, "Si83": 2.309, "Si86": 2.32}, "bond_angles_degrees": [109.3, 110.3, 115.9], "iao_charge": 0.52, "iao_charge_in_the_clean_stack": 0.47}, {"atom": "Si104", "bonds_angstrom": {"O196": 1.632, "O144": 1.668, "N209": 1.781, "Si96": 2.38}, "bond_angles_degrees": [98.6, 104.6, 108.1, 114.8, 115.4, 115.4], "iao_charge": 1.36, "iao_charge_in_the_clean_stack": 1.03}], "new_bonds_angstrom": {"Si95–Si96": 2.59, "Si104–N209": 1.78, "Si105–N209": 1.74, "Si125–N209": 1.77}, "broken_bonds_angstrom": {"Si89–Si104": 3.81}, "largest_move_of_a_host_atom_angstrom": {"within 5 Å": 1.58, "beyond": 0.79}, "hirshfeld_spins": {"Si89": 0.5}, "hyperfine_couplings_MHz": [{"atom": "Si89", "isotope": "Si-29", "isotropic": -351.0, "principal_values": [-470.1, -292.4, -290.4]}, {"atom": "Si83", "isotope": "Si-29", "isotropic": -32.5, "principal_values": [-44.6, -27.5, -25.5]}, {"atom": "Si74", "isotope": "Si-29", "isotropic": -31.9, "principal_values": [-41.7, -27.7, -26.3]}, {"atom": "Si86", "isotope": "Si-29", "isotropic": -30.4, "principal_values": [-40.2, -26.5, -24.5]}], "included_correction_for_periodic_images_eV": 0.0}], "passivated_in_HSE06": [{"charge": "+2", "net_spin_moment_mu_B": 0, "atoms": [{"atom": "N209", "bonds_angstrom": {"Si105": 1.729, "Si125": 1.778, "Si96": 1.783}, "bond_angles_degrees": [115.6, 120.3, 121.7], "iao_charge": -1.08}, {"atom": "H210", "bonds_angstrom": {"Si96": 1.509}, "iao_charge": -0.12}, {"atom": "Si88", "bonds_angstrom": {"Si91": 2.307, "Si80": 2.313, "Si75": 2.315}, "bond_angles_degrees": [113.7, 116.5, 120.4], "iao_charge": 0.2, "iao_charge_in_the_clean_stack": 0.01}, {"atom": "Si96", "bonds_angstrom": {"H210": 1.509, "N209": 1.783, "Si95": 2.371, "Si87": 2.576}, "bond_angles_degrees": [101.9, 105.9, 106.0, 106.1, 108.4, 126.9], "iao_charge": 0.55}, {"atom": "Si104", "bonds_angstrom": {"O196": 1.594, "O144": 1.606, "O197": 1.854, "Si89": 2.358}, "bond_angles_degrees": [95.8, 103.9, 106.6, 110.5, 114.8, 121.9], "iao_charge": 1.37, "iao_charge_in_the_clean_stack": 1.03}], "new_bonds_angstrom": {"Si95–Si96": 2.37, "Si96–N209": 1.78, "Si96–H210": 1.51, "Si104–O197": 1.85, "Si105–N209": 1.73, "Si125–N209": 1.78}, "broken_bonds_angstrom": {"Si88–Si96": 3.64, "Si96–Si104": 4.3}, "largest_move_of_a_host_atom_angstrom": {"within 5 Å": 1.43, "beyond": 0.53}, "localised_orbitals": [{"eV": 0.21, "spin": "both", "filling": 0.0, "share_on_the_near_atoms": 0.55, "largest_shares": {"Si88": 0.34, "H210": 0.07}}], "included_correction_for_periodic_images_eV": 0.14}, {"charge": "+1", "net_spin_moment_mu_B": 1, "atoms": [{"atom": "N209", "bonds_angstrom": {"Si105": 1.719, "Si125": 1.763, "Si96": 1.79}, "bond_angles_degrees": [116.0, 119.5, 122.7], "iao_charge": -1.09}, {"atom": "H210", "bonds_angstrom": {"Si96": 1.488}}, {"atom": "Si88", "bonds_angstrom": {"Si75": 2.314, "Si80": 2.328, "Si91": 2.334}, "bond_angles_degrees": [110.3, 111.4, 112.8], "iao_charge": -0.04, "iao_charge_in_the_clean_stack": 0.01}, {"atom": "Si96", "bonds_angstrom": {"H210": 1.488, "N209": 1.79, "Si95": 2.376, "Si87": 2.587}, "bond_angles_degrees": [101.0, 102.9, 107.8, 108.2, 108.4, 127.5], "iao_charge": 0.53}, {"atom": "Si104", "bonds_angstrom": {"O196": 1.597, "O144": 1.607, "O197": 1.869, "Si89": 2.36}, "bond_angles_degrees": [96.1, 103.0, 106.0, 110.2, 115.8, 122.2], "iao_charge": 1.36, "iao_charge_in_the_clean_stack": 1.03}], "new_bonds_angstrom": {"Si95–Si96": 2.38, "Si96–N209": 1.79, "Si96–H210": 1.49, "Si104–O197": 1.87, "Si105–N209": 1.72, "Si125–N209": 1.76}, "broken_bonds_angstrom": {"Si88–Si96": 3.47, "Si96–Si104": 4.28}, "largest_move_of_a_host_atom_angstrom": {"within 5 Å": 1.46, "beyond": 0.5}, "hirshfeld_spins": {"Si88": 0.47}, "hyperfine_couplings_MHz": [{"atom": "Si88", "isotope": "Si-29", "isotropic": -267.2, "principal_values": [-393.7, -204.5, -203.5]}, {"atom": "Si96", "isotope": "Si-29", "isotropic": -154.4, "principal_values": [-160.4, -153.5, -149.3]}, {"atom": "Si70", "isotope": "Si-29", "isotropic": -27.4, "principal_values": [-37.3, -23.0, -22.0]}, {"atom": "Si67", "isotope": "Si-29", "isotropic": -25.7, "principal_values": [-36.7, -20.6, -19.7]}], "included_correction_for_periodic_images_eV": 0.09}, {"charge": "0", "net_spin_moment_mu_B": 0, "atoms": [{"atom": "N209", "bonds_angstrom": {"H210": 1.016, "Si105": 1.712, "Si125": 1.724}, "bond_angles_degrees": [107.3, 111.2, 141.2], "iao_charge": -1.05}, {"atom": "H210", "bonds_angstrom": {"N209": 1.016}, "iao_charge": 0.28}], "new_bonds_angstrom": {"Si105–N209": 1.71, "Si125–N209": 1.72, "N209–H210": 1.02}, "largest_move_of_a_host_atom_angstrom": {"within 5 Å": 0.57, "beyond": 0.49}, "included_correction_for_periodic_images_eV": 0.0, "near_atoms_angstrom": {"N209": [-0.27, -0.13, 0.41], "H210": [0.27, 0.13, -0.41], "Si125": [0.64, -1.33, 1.26], "Si105": [-1.65, 0.86, 0.58], "O191": [2.19, -1.06, 0.84], "Si96": [0.63, 0.34, -2.75], "O174": [-1.31, 2.31, 1.29], "O152": [0.19, -2.84, 0.82], "O196": [2.64, 1.35, -0.13], "O200": [-2.58, 0.04, 1.64], "Si104": [1.86, 2.0, -1.4], "O201": [0.55, -1.2, 2.86], "Si95": [-1.26, -1.53, -2.72], "Si131": [3.29, 0.13, 0.72], "O144": [0.99, 3.29, -0.82], "Si100": [-2.91, 1.86, -1.19], "O203": [-2.18, -3.47, -0.15], "Si117": [-2.72, 0.22, 3.24], "O198": [-1.72, -0.75, 4.04]}}, {"charge": "−1", "net_spin_moment_mu_B": 1, "atoms": [{"atom": "N209", "bonds_angstrom": {"H210": 1.025, "Si105": 1.705, "Si125": 1.713}, "bond_angles_degrees": [108.0, 110.4, 141.6], "iao_charge": -1.06}, {"atom": "H210", "bonds_angstrom": {"N209": 1.025}, "iao_charge": 0.28}], "new_bonds_angstrom": {"Si105–N209": 1.7, "Si125–N209": 1.71, "N209–H210": 1.02}, "largest_move_of_a_host_atom_angstrom": {"within 5 Å": 0.56, "beyond": 0.26}, "hirshfeld_spins": {"Si96": 0.21, "Si95": 0.2, "Si104": 0.07, "Si98": 0.06}, "hyperfine_couplings_MHz": [{"atom": "Si95", "isotope": "Si-29", "isotropic": -439.3, "principal_values": [-476.2, -421.9, -419.9]}, {"atom": "Si96", "isotope": "Si-29", "isotropic": -335.5, "principal_values": [-381.2, -315.0, -310.4]}, {"atom": "Si89", "isotope": "Si-29", "isotropic": -56.5, "principal_values": [-68.3, -51.9, -49.2]}, {"atom": "Si90", "isotope": "Si-29", "isotropic": -59.9, "principal_values": [-67.8, -56.6, -55.2]}], "localised_orbitals": [{"eV": 1.24, "spin": "up", "filling": 1.0, "share_on_the_near_atoms": 0.5, "largest_shares": {"Si95": 0.18, "Si96": 0.17, "Si104": 0.07, "Si98": 0.05}}], "included_correction_for_periodic_images_eV": -0.01}, {"charge": "−2", "net_spin_moment_mu_B": 0, "atoms": [{"atom": "N209", "bonds_angstrom": {"Si105": 1.705, "Si125": 1.722, "Si96": 1.863}, "bond_angles_degrees": [108.6, 120.0, 131.3], "iao_charge": -1.13}, {"atom": "H210", "bonds_angstrom": {"Si96": 1.508}, "iao_charge": -0.15}, {"atom": "Si87", "bonds_angstrom": {"Si78": 2.34, "Si79": 2.359, "Si93": 2.371}, "bond_angles_degrees": [98.6, 104.6, 109.0], "iao_charge": -0.28, "iao_charge_in_the_clean_stack": 0.0}, {"atom": "Si96", "bonds_angstrom": {"H210": 1.508, "N209": 1.863, "Si104": 2.424, "Si95": 2.492}, "bond_angles_degrees": [92.5, 93.8, 95.4, 98.6, 114.2, 148.8], "iao_charge": 0.41}, {"atom": "Si88", "bonds_angstrom": {"Si80": 2.36, "Si75": 2.379, "Si91": 2.39}, "bond_angles_degrees": [99.7, 101.7, 101.8], "iao_charge": -0.21, "iao_charge_in_the_clean_stack": 0.01}], "new_bonds_angstrom": {"Si95–Si96": 2.49, "Si96–N209": 1.86, "Si96–H210": 1.51, "Si105–N209": 1.71, "Si125–N209": 1.72}, "broken_bonds_angstrom": {"Si87–Si96": 3.25, "Si88–Si96": 2.84}, "largest_move_of_a_host_atom_angstrom": {"within 5 Å": 1.44, "beyond": 0.85}, "included_correction_for_periodic_images_eV": 0.0}], "hydrogen's_vibrations_in_r²SCAN": {"charge": "0", "stretches_with_only_that_bond's_atoms_moving_per_cm": [{"bond": "N209–H210", "length_angstrom": 1.019, "with_H": {"harmonic": 3346, "anharmonic_fundamental": 3127}, "with_D": {"harmonic": 2445, "anharmonic_fundamental": 2329}}], "harmonic_modes_of_its_H_with_all_other_atoms_held_per_cm": [403, 1165, 3241], "their_zero_point_energy_eV": {"H": 0.298, "D": 0.211}}, "higher_forms_with_the_passivant": {"charge +2": {"HSE06": [{"eV_higher": 0.08, "net_spin_moment_mu_B": 0, "new_bonds_angstrom": {"Si95–Si96": 2.35, "Si96–N209": 1.75, "Si96–H210": 1.49, "Si100–N209": 1.76, "Si104–O197": 1.85, "Si105–Si125": 2.4, "Si105–N209": 1.72}, "broken_bonds_angstrom": {"Si88–Si96": 3.8, "Si96–Si104": 4.38, "Si100–Si105": 2.96}}], "r²SCAN": [{"net_spin_moment_mu_B": 0, "new_bonds_angstrom": {"Si95–Si96": 2.36, "Si96–N209": 1.75, "Si96–H210": 1.49, "Si100–N209": 1.76, "Si104–O197": 1.86, "Si105–Si125": 2.4, "Si105–N209": 1.71}, "broken_bonds_angstrom": {"Si88–Si96": 3.64, "Si96–Si104": 4.34, "Si100–Si105": 2.96}}, {"eV_higher": 0.33, "net_spin_moment_mu_B": 0, "new_bonds_angstrom": {"Si95–Si96": 2.58, "Si104–N209": 1.78, "Si105–N209": 1.72, "Si125–N209": 1.79, "O174–H210": 1.0}, "broken_bonds_angstrom": {"Si89–Si104": 4.36}}, {"eV_higher": 0.42, "net_spin_moment_mu_B": 0, "new_bonds_angstrom": {"Si95–Si96": 2.57, "Si104–N209": 1.78, "Si105–N209": 1.76, "Si125–N209": 1.73, "O191–H210": 0.99}, "broken_bonds_angstrom": {"Si89–Si104": 4.33}}, {"eV_higher": 0.48, "net_spin_moment_mu_B": 0, "new_bonds_angstrom": {"Si95–Si96": 2.58, "Si104–N209": 1.81, "Si105–N209": 1.72, "Si125–N209": 1.79, "O200–H210": 0.98}, "broken_bonds_angstrom": {"Si89–Si104": 4.34}}]}, "charge +1": {"HSE06": [{"eV_higher": 0.08, "net_spin_moment_mu_B": 1, "new_bonds_angstrom": {"Si95–Si96": 2.49, "Si96–N209": 1.77, "Si96–H210": 1.5, "Si105–N209": 1.72, "Si125–N209": 1.75}, "broken_bonds_angstrom": {"Si87–Si96": 3.38, "Si88–Si96": 3.67}}], "r²SCAN": [{"eV_higher": 0.17, "net_spin_moment_mu_B": 1, "new_bonds_angstrom": {"Si95–Si96": 2.64, "Si104–N209": 1.75, "Si105–N209": 1.75, "Si125–N209": 1.77, "O196–H210": 1.0}, "broken_bonds_angstrom": {"Si89–Si104": 3.81}}, {"eV_higher": 0.21, "net_spin_moment_mu_B": 1, "new_bonds_angstrom": {"Si95–Si96": 2.61, "Si104–N209": 1.8, "Si105–N209": 1.72, "Si125–N209": 1.78, "O174–H210": 1.01}, "broken_bonds_angstrom": {"Si89–Si104": 3.81}}, {"eV_higher": 0.28, "net_spin_moment_mu_B": 1, "new_bonds_angstrom": {"Si95–Si96": 2.6, "Si104–N209": 1.8, "Si105–N209": 1.76, "Si125–N209": 1.73, "O191–H210": 1.0}, "broken_bonds_angstrom": {"Si89–Si104": 3.78}}, {"eV_higher": 0.4, "net_spin_moment_mu_B": 1, "new_bonds_angstrom": {"Si95–Si96": 2.6, "Si104–N209": 1.83, "Si105–N209": 1.72, "Si125–N209": 1.79, "O200–H210": 0.98}, "broken_bonds_angstrom": {"Si89–Si104": 3.8}}]}, "charge 0": {"r²SCAN": [{"eV_higher": 0.47, "net_spin_moment_mu_B": 0, "new_bonds_angstrom": {"Si100–O200": 1.66, "Si105–Si117": 2.34, "Si105–N209": 1.7, "Si125–N209": 1.71, "N209–H210": 1.02}, "broken_bonds_angstrom": {"Si100–Si105": 3.05, "Si117–O200": 3.56}}, {"eV_higher": 0.83, "net_spin_moment_mu_B": 0, "new_bonds_angstrom": {"Si95–Si96": 2.41, "Si96–N209": 1.89, "Si104–H210": 1.5, "Si105–N209": 1.74, "Si125–N209": 1.78}, "broken_bonds_angstrom": {"Si96–Si104": 3.35}}, {"eV_higher": 1.13, "net_spin_moment_mu_B": 0, "new_bonds_angstrom": {"Si88–H210": 1.54, "Si95–Si96": 2.58, "Si96–N209": 1.85, "Si105–N209": 1.72, "Si125–N209": 1.76}, "broken_bonds_angstrom": {"Si88–Si96": 3.44}}, {"eV_higher": 1.28, "net_spin_moment_mu_B": 0, "new_bonds_angstrom": {"Si95–Si96": 2.53, "Si96–N209": 1.74, "Si104–N209": 1.73, "Si105–Si125": 2.51, "N209–H210": 1.02}, "broken_bonds_angstrom": {"Si96–Si104": 3.15}}, {"eV_higher": 2.05, "net_spin_moment_mu_B": 0, "new_bonds_angstrom": {"Si104–N209": 1.79, "Si105–N209": 1.75, "Si125–N209": 1.76, "O196–H210": 1.03}, "broken_bonds_angstrom": {"Si89–Si104": 3.31}}, {"eV_higher": 2.09, "net_spin_moment_mu_B": 0, "new_bonds_angstrom": {"Si95–Si96": 2.64, "Si104–N209": 1.83, "Si105–N209": 1.73, "Si125–N209": 1.77, "O144–H210": 1.01}, "broken_bonds_angstrom": {"Si89–Si104": 3.19}}, {"eV_higher": 2.14, "net_spin_moment_mu_B": 0, "new_bonds_angstrom": {"Si95–Si96": 2.39, "Si96–N209": 1.81, "Si96–H210": 1.47, "Si104–O197": 1.9, "Si105–N209": 1.71, "Si125–N209": 1.74}, "broken_bonds_angstrom": {"Si88–Si96": 3.28, "Si96–Si104": 4.2}}, {"eV_higher": 2.36, "net_spin_moment_mu_B": 0, "new_bonds_angstrom": {"Si104–N209": 1.85, "Si105–N209": 1.75, "Si125–N209": 1.72, "O191–H210": 1.0}, "broken_bonds_angstrom": {"Si89–Si104": 3.25}}, {"eV_higher": 2.52, "net_spin_moment_mu_B": 0, "new_bonds_angstrom": {"Si104–N209": 1.89, "Si105–N209": 1.71, "Si125–N209": 1.77, "O200–H210": 0.98}, "broken_bonds_angstrom": {"Si89–Si104": 3.25}}]}, "charge −1": {"r²SCAN": [{"eV_higher": 0.87, "net_spin_moment_mu_B": 1, "new_bonds_angstrom": {"Si95–H210": 1.54, "Si105–N209": 1.63, "Si125–N209": 1.64}}, {"eV_higher": 1.14, "net_spin_moment_mu_B": 1, "new_bonds_angstrom": {"Si95–Si96": 2.51, "Si96–N209": 1.83, "Si96–H210": 1.49, "Si105–N209": 1.71, "Si125–N209": 1.73}, "broken_bonds_angstrom": {"Si87–Si96": 3.36, "Si88–Si96": 3.02}}, {"eV_higher": 2.25, "net_spin_moment_mu_B": 1, "new_bonds_angstrom": {"Si94–H210": 1.57, "Si95–Si96": 2.63, "Si96–N209": 2.06, "Si105–N209": 1.71, "Si125–N209": 1.73}}]}, "charge −2": {"r²SCAN": [{"eV_higher": 1.02, "net_spin_moment_mu_B": 0, "new_bonds_angstrom": {"Si94–H210": 1.58, "Si95–Si96": 2.62, "Si105–N209": 1.64, "Si125–N209": 1.65}}]}}, "run_times": ["r²SCAN relaxation in our DFT code, 95 runs (208 to 209 atoms): 37 to 991 s each on 16 vCPUs (AMD EPYC, Intel Xeon, Intel Xeon 6975P-C, Intel Xeon Platinum 8259CL).", "search of the defect's forms with the learned potential PET-MAD, 6 runs (208 to 209 atoms): 206 to 696 s each on 16 vCPUs (AMD EPYC, Intel Xeon).", "r²SCAN single point with a search for lower states in our DFT code, 15 runs (208 to 209 atoms): 67 to 969 s each on 16 vCPUs (AMD EPYC, Intel Xeon).", "r²SCAN rough single points on the proposed forms in our DFT code, 18 runs (208 to 209 atoms): 41 to 163 s each on 16 vCPUs (AMD EPYC, Intel Xeon).", "relaxations with a learned potential, and not DFT, 23 runs (208 to 209 atoms): 4 to 12 s each on one shared H100.", "HSE06 relaxation in our DFT code (208 atoms): 17 s on one H200.", "HSE06 single point with a search for lower states in our DFT code (208 atoms): 27 s on one H200.", "HSE06 relaxation in our DFT code, 15 runs (208 to 209 atoms): 198 to 1,810 s each on 16 vCPUs (AMD EPYC, Intel Xeon, Intel Xeon 6975P-C, Intel Xeon Platinum 8488C).", "HSE06 single point with a search for lower states in our DFT code, 6 runs (208 to 209 atoms): 700 to 1,813 s each on 16 vCPUs (AMD EPYC, Intel Xeon).", "HISS single point with a search for lower states in our DFT code, 6 runs (208 to 209 atoms): 635 to 2,087 s each on 16 vCPUs (AMD EPYC, AMD EPYC 9755, Intel Xeon).", "HISS single point with a search for lower states in our DFT code (208 atoms): 50 s on one H200.", "TASK single point with a search for lower states in our DFT code, 8 runs (208 to 209 atoms): 72 to 289 s each on 16 vCPUs (AMD EPYC, Intel Xeon).", "HSE06 single point with a search for lower states in our DFT code, 5 runs (209 atoms): 27 to 34 s each on one H100.", "HISS single point with a search for lower states in our DFT code, 2 runs (209 atoms): 42 to 45 s each on one H100.", "TASK single point with a search for lower states in our DFT code (209 atoms): 12 s on one H100.", "r²SCAN relaxation in our DFT code (208 atoms): 13 s on one H100.", "r²SCAN displacements of hydrogen in our DFT code (209 atoms): 405 s on 16 vCPUs (Intel Xeon 6975P-C)."]}